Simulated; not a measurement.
{"formula": "La2Ir4AuGe3", "space_group": "P-4m2", "property": "plasma frequency and Fermi velocity", "method": {"name": "r²SCAN", "program": "The DFT code and BoltzTraP2 26.3.1", "known_error": "In our tests on 28 metals, its plasma frequencies missed the measured ones by 13% in the median and were mostly too high, most of all in the magnets Fe and FeSn, at 1.7 and 2.6 times the measured."}, "notes": ["BoltzTraP2 interpolated the bands from 252 irreducible k-points. The sums over the Fermi surface are at 300 K, without spin–orbit coupling. The plasma frequency is Drude's, unscreened. All electrons are taken to have one mean free path λ, which isn't calculated. Correlations that make electrons heavier are left out."], "values": {"plasma_frequency_eV": 3.24, "rms_fermi_velocity_1e5_m_per_s": 4.02, "resistivity_times_mean_free_path_1e-16_ohm_m2": 20.2, "lowest_plasma_frequency_eV": 1.81, "highest_plasma_frequency_eV": 3.76, "resistivity_times_mean_free_path_along_best_axis_1e-16_ohm_m2": 15.3, "resistivity_times_mean_free_path_along_worst_axis_1e-16_ohm_m2": 54.6}, "structure": {"cell": {"a": 4.249, "c": 10.599}, "sites": [["La", "2g", 0, 0.5, 0.2525], ["Ir", "1a", 0, 0, 0], ["Ir", "1b", 0.5, 0.5, 0], ["Ir", "2g", 0, 0.5, 0.6478], ["Au", "1c", 0.5, 0.5, 0.5], ["Ge", "1d", 0, 0, 0.5], ["Ge", "2g", 0, 0.5, 0.8766]], "relaxed_in": "r²SCAN", "starting_structure": "a calculated one from the Alexandria database"}, "ground_state": {"method": "r²SCAN", "program": "dft", "energy_above_hull_meV_per_atom": 81, "magnetic_order": "none"}, "notes_on_the_results": {"notes": ["The plasma frequency is 3.76 eV in the ab plane and 1.81 along c, with a root mean square of 3.24. On their own k-mesh, these sums have 0.48 states per eV and atom at the Fermi level.", "The resistivity times λ is 15.3 × 10⁻¹⁶ Ω m² in the ab plane and 54.6 along c, with a harmonic mean of 20.2."]}, "run_times": {"this_property": ["r²SCAN single point with band energies (10 atoms, 256 k-points, bands at 50 k-points): 29 s on 4 vCPUs (AMD EPYC).", "r²SCAN single point with band energies, 4 runs (10 atoms, 256 k-points): from 17 s (bands at 115 k-points) to 57 s (bands at 320 k-points) on 16 vCPUs, summing to 2.2 min.", "BoltzTraP2, band interpolation and Boltzmann transport, 3 runs (10 atoms, 6 bands): from 3 s (50 irreducible k-points) to 3 s (252 irreducible k-points) on 4 vCPUs (AMD EPYC), summing to 9 s.", "Together these used 38 vCPU-minutes."]}}